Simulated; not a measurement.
{"series": "Core levels of the products of the adsorption of SiF4 on the bare (100) faces of group IV", "what_changes": "the crystal", "about": "These values are gathered from the members' own records, and the series may have further members that aren't given here. A pair of members is compared in the methods that have both. The methods disagree on it if two put it in opposite orders, each by more than any stated margin, and it's otherwise too close to tell if one is within that margin. Signs are counted likewise. A percentage is null where the mean size is within the margin. Agreement between methods doesn't show that they're right.", "quantities": [{"quantity": "Si 2p3/2 binding energy from the clean face's vacuum level, in eV", "methods_and_checks": ["Plane-wave PAW DFT in VASP 6.6.1, as the difference of total energies with and without a core hole, corrected on a surface for the hole's periodic images. Each functional takes the same structure, which r²SCAN+rVV10 in our DFT code relaxed, mostly from a learned potential's proposal. Each element's binding energies are tied to one measured line, so the functionals' agreement on their size shows little, and it's their changes between members that test them. The runs have a frozen core, and on our test molecules r²SCAN's 2p shifts of Al, Si, P and S were on average 6 to 7% larger than all-electron PySCF's, by up to 0.6 eV, and some metals' were off by as large a share or more. A small shift whose initial- and final-state parts nearly cancel can be off by a larger one. A member with unlike atoms of an element gives the sort that its note names. Unless the quantity names an element, that atom can be of another element from one member to the next, as the one that binds comes first. Outside metals each face has its own zero, its vacuum level, so a change of binding energy between faces includes that of their potentials, and spectra wouldn't show it as it stands. Members can differ in their site and coverage, and their own records have the known errors."], "members": [{"member": "bare Si(100), with buckled dimers (p(2×2))", "note": "2p3/2 of Si in F3Si, bonded to 3 F, and to Si of the surface; its sort is unchecked against measurements", "r²SCAN": 107.93, "HSE06": 108.0, "PBEsol": 107.67}, {"member": "bare Si₀.₅Ge₀.₅(100), with buckled dimers (p(2×2))", "note": "2p3/2 of Si in F3Si, bonded to 3 F, and to Ge of the surface; its sort is unchecked against measurements", "r²SCAN": 107.84, "HSE06": 107.89, "PBEsol": 107.57}], "agreement": {"margin": 0.1, "all methods": {"on_each_member's_sign": {"agree": 2, "disagree": 0}, "on_each_pair's_order": {"agree": 0, "disagree": 0, "too_close_to_tell": 1}}, "HSE06 against r²SCAN": {"on_each_member's_sign": {"agree": 2, "disagree": 0}, "on_each_pair's_order": {"agree": 0, "disagree": 0, "too_close_to_tell": 1}, "mean_difference": 0.06, "mean_absolute_difference_as_percent_of_the_mean_size": 0.1, "mean_absolute_difference_in_changes_between_members_as_percent_of_their_mean_size": null}, "PBEsol against r²SCAN": {"on_each_member's_sign": {"agree": 2, "disagree": 0}, "on_each_pair's_order": {"agree": 0, "disagree": 0, "too_close_to_tell": 1}, "mean_difference": -0.265, "mean_absolute_difference_as_percent_of_the_mean_size": 0.2, "mean_absolute_difference_in_changes_between_members_as_percent_of_their_mean_size": null}}}, {"quantity": "shift from free SiF4's Si bonded to 4 F, in eV", "methods_and_checks": ["Plane-wave PAW DFT in VASP 6.6.1, as the difference of total energies with and without a core hole, corrected on a surface for the hole's periodic images. Each functional takes the same structure, which r²SCAN+rVV10 in our DFT code relaxed, mostly from a learned potential's proposal. Each element's binding energies are tied to one measured line, so the functionals' agreement on their size shows little, and it's their changes between members that test them. The runs have a frozen core, and on our test molecules r²SCAN's 2p shifts of Al, Si, P and S were on average 6 to 7% larger than all-electron PySCF's, by up to 0.6 eV, and some metals' were off by as large a share or more. A small shift whose initial- and final-state parts nearly cancel can be off by a larger one. A member with unlike atoms of an element gives the sort that its note names. Unless the quantity names an element, that atom can be of another element from one member to the next, as the one that binds comes first. Outside metals each face has its own zero, its vacuum level, so a change of binding energy between faces includes that of their potentials, and spectra wouldn't show it as it stands. Members can differ in their site and coverage, and their own records have the known errors."], "members": [{"member": "bare Si(100), with buckled dimers (p(2×2))", "note": "2p3/2 of Si in F3Si, bonded to 3 F, and to Si of the surface; counted from free SiF4's Si bonded to 4 F; its sort is unchecked against measurements", "r²SCAN": -3.94, "HSE06": -3.97, "PBEsol": -3.93}, {"member": "bare Si₀.₅Ge₀.₅(100), with buckled dimers (p(2×2))", "note": "2p3/2 of Si in F3Si, bonded to 3 F, and to Ge of the surface; counted from free SiF4's Si bonded to 4 F; its sort is unchecked against measurements", "r²SCAN": -4.03, "HSE06": -4.08, "PBEsol": -4.02}], "agreement": {"margin": 0.1, "all methods": {"on_each_member's_sign": {"agree": 2, "disagree": 0}, "on_each_pair's_order": {"agree": 0, "disagree": 0, "too_close_to_tell": 1}}, "HSE06 against r²SCAN": {"on_each_member's_sign": {"agree": 2, "disagree": 0}, "on_each_pair's_order": {"agree": 0, "disagree": 0, "too_close_to_tell": 1}, "mean_difference": -0.04, "mean_absolute_difference_as_percent_of_the_mean_size": 1.0, "mean_absolute_difference_in_changes_between_members_as_percent_of_their_mean_size": null}, "PBEsol against r²SCAN": {"on_each_member's_sign": {"agree": 2, "disagree": 0}, "on_each_pair's_order": {"agree": 0, "disagree": 0, "too_close_to_tell": 1}, "mean_difference": 0.01, "mean_absolute_difference_as_percent_of_the_mean_size": 0.3, "mean_absolute_difference_in_changes_between_members_as_percent_of_their_mean_size": null}}}, {"quantity": "F 1s binding energy from the clean face's vacuum level, in eV", "methods_and_checks": ["Plane-wave PAW DFT in VASP 6.6.1, as the difference of total energies with and without a core hole, corrected on a surface for the hole's periodic images. Each functional takes the same structure, which r²SCAN+rVV10 in our DFT code relaxed, mostly from a learned potential's proposal. Each element's binding energies are tied to one measured line, so the functionals' agreement on their size shows little, and it's their changes between members that test them. The runs have a frozen core, and on our test molecules r²SCAN's 2p shifts of Al, Si, P and S were on average 6 to 7% larger than all-electron PySCF's, by up to 0.6 eV, and some metals' were off by as large a share or more. A small shift whose initial- and final-state parts nearly cancel can be off by a larger one. A member with unlike atoms of an element gives the sort that its note names. Unless the quantity names an element, that atom can be of another element from one member to the next, as the one that binds comes first. Outside metals each face has its own zero, its vacuum level, so a change of binding energy between faces includes that of their potentials, and spectra wouldn't show it as it stands. Members can differ in their site and coverage, and their own records have the known errors."], "members": [{"member": "bare Si(100), with buckled dimers (p(2×2))", "note": "1s of F, bonded to Si of the surface; its sort is unchecked against measurements", "r²SCAN": 690.51, "HSE06": 690.39, "PBEsol": 690.43}, {"member": "bare Si₀.₅Ge₀.₅(100), with buckled dimers (p(2×2))", "note": "1s of F, bonded to Si of the surface; its sort is unchecked against measurements", "r²SCAN": 690.4, "HSE06": 690.25, "PBEsol": 690.31}], "agreement": {"margin": 0.1, "all methods": {"on_each_member's_sign": {"agree": 2, "disagree": 0}, "on_each_pair's_order": {"agree": 1, "disagree": 0}}, "HSE06 against r²SCAN": {"on_each_member's_sign": {"agree": 2, "disagree": 0}, "on_each_pair's_order": {"agree": 1, "disagree": 0}, "mean_difference": -0.135, "mean_absolute_difference_as_percent_of_the_mean_size": 0.0, "mean_absolute_difference_in_changes_between_members_as_percent_of_their_mean_size": 27.3}, "PBEsol against r²SCAN": {"on_each_member's_sign": {"agree": 2, "disagree": 0}, "on_each_pair's_order": {"agree": 1, "disagree": 0}, "mean_difference": -0.085, "mean_absolute_difference_as_percent_of_the_mean_size": 0.0, "mean_absolute_difference_in_changes_between_members_as_percent_of_their_mean_size": 9.1}}}, {"quantity": "shift from free SiF4's F bonded to Si, in eV", "methods_and_checks": ["Plane-wave PAW DFT in VASP 6.6.1, as the difference of total energies with and without a core hole, corrected on a surface for the hole's periodic images. Each functional takes the same structure, which r²SCAN+rVV10 in our DFT code relaxed, mostly from a learned potential's proposal. Each element's binding energies are tied to one measured line, so the functionals' agreement on their size shows little, and it's their changes between members that test them. The runs have a frozen core, and on our test molecules r²SCAN's 2p shifts of Al, Si, P and S were on average 6 to 7% larger than all-electron PySCF's, by up to 0.6 eV, and some metals' were off by as large a share or more. A small shift whose initial- and final-state parts nearly cancel can be off by a larger one. A member with unlike atoms of an element gives the sort that its note names. Unless the quantity names an element, that atom can be of another element from one member to the next, as the one that binds comes first. Outside metals each face has its own zero, its vacuum level, so a change of binding energy between faces includes that of their potentials, and spectra wouldn't show it as it stands. Members can differ in their site and coverage, and their own records have the known errors."], "members": [{"member": "bare Si(100), with buckled dimers (p(2×2))", "note": "1s of F, bonded to Si of the surface; counted from free SiF4's F bonded to Si; its sort is unchecked against measurements", "r²SCAN": -4.06, "HSE06": -4.17, "PBEsol": -4.1}, {"member": "bare Si₀.₅Ge₀.₅(100), with buckled dimers (p(2×2))", "note": "1s of F, bonded to Si of the surface; counted from free SiF4's F bonded to Si; its sort is unchecked against measurements", "r²SCAN": -4.17, "HSE06": -4.3, "PBEsol": -4.22}], "agreement": {"margin": 0.1, "all methods": {"on_each_member's_sign": {"agree": 2, "disagree": 0}, "on_each_pair's_order": {"agree": 1, "disagree": 0}}, "HSE06 against r²SCAN": {"on_each_member's_sign": {"agree": 2, "disagree": 0}, "on_each_pair's_order": {"agree": 1, "disagree": 0}, "mean_difference": -0.12, "mean_absolute_difference_as_percent_of_the_mean_size": 2.9, "mean_absolute_difference_in_changes_between_members_as_percent_of_their_mean_size": 18.2}, "PBEsol against r²SCAN": {"on_each_member's_sign": {"agree": 2, "disagree": 0}, "on_each_pair's_order": {"agree": 1, "disagree": 0}, "mean_difference": -0.045, "mean_absolute_difference_as_percent_of_the_mean_size": 1.1, "mean_absolute_difference_in_changes_between_members_as_percent_of_their_mean_size": 9.1}}}, {"quantity": "shift from the substrate's own line, of a surface atom that the species has changed, in eV", "methods_and_checks": ["Plane-wave PAW DFT in VASP 6.6.1, as the difference of total energies with and without a core hole, corrected on a surface for the hole's periodic images. Each functional takes the same structure, which r²SCAN+rVV10 in our DFT code relaxed, mostly from a learned potential's proposal. Each element's binding energies are tied to one measured line, so the functionals' agreement on their size shows little, and it's their changes between members that test them. The runs have a frozen core, and on our test molecules r²SCAN's 2p shifts of Al, Si, P and S were on average 6 to 7% larger than all-electron PySCF's, by up to 0.6 eV, and some metals' were off by as large a share or more. A small shift whose initial- and final-state parts nearly cancel can be off by a larger one. A member with unlike atoms of an element gives the sort that its note names. Unless the quantity names an element, that atom can be of another element from one member to the next, as the one that binds comes first. Outside metals each face has its own zero, its vacuum level, so a change of binding energy between faces includes that of their potentials, and spectra wouldn't show it as it stands. Members can differ in their site and coverage, and their own records have the known errors."], "members": [{"member": "bare Si(100), with buckled dimers (p(2×2))", "note": "2p3/2 of surface Si bonded to 3 Si, and to F of the species; its sort is unchecked against measurements", "r²SCAN": 1.17, "HSE06": 1.18, "PBEsol": 1.06}, {"member": "bare Si₀.₅Ge₀.₅(100), with buckled dimers (p(2×2))", "note": "3d5/2 of surface Ge bonded to 3 Si, and to Si of the species; its sort is unchecked against measurements", "r²SCAN": 0.24, "HSE06": 0.29, "PBEsol": 0.23}], "agreement": {"margin": 0.1, "all methods": {"on_each_member's_sign": {"agree": 2, "disagree": 0}, "on_each_pair's_order": {"agree": 1, "disagree": 0}}, "HSE06 against r²SCAN": {"on_each_member's_sign": {"agree": 2, "disagree": 0}, "on_each_pair's_order": {"agree": 1, "disagree": 0}, "mean_difference": 0.03, "mean_absolute_difference_as_percent_of_the_mean_size": 4.3, "mean_absolute_difference_in_changes_between_members_as_percent_of_their_mean_size": 4.3}, "PBEsol against r²SCAN": {"on_each_member's_sign": {"agree": 2, "disagree": 0}, "on_each_pair's_order": {"agree": 1, "disagree": 0}, "mean_difference": -0.06, "mean_absolute_difference_as_percent_of_the_mean_size": 8.5, "mean_absolute_difference_in_changes_between_members_as_percent_of_their_mean_size": 10.8}}}]}